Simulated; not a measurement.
{"material": "LaTl3", "space_group": "Pm-3m (221)", "method": "Plane-wave PAW DFT in our DFT code, on a perfect, fully ordered crystal, which may really be disordered, or stable only at another pressure or temperature. The main method, r²SCAN, relaxed it at 0 K within its space group, and searched its primitive cell for a lower electronic or magnetic state. Its Fermi surface is in r²SCAN, PBEsol, LAK (the meta-GGA of Lebeda, Aschebrock and Kümmel), HSE06 and r²SCAN with spin–orbit coupling, all from that structure and any moments, with no further search. Spin–orbit coupling is left out unless it's named. The interpolated bands were cut into sheets at a row of energies, for a thermal mean at 295 K, and Chambers's formula was summed over the electrons' semiclassical orbits on them, without magnetic breakdown. Except in any section on phonons, the scattering isn't calculated. Every state is assumed to have either the same mean free path λ or the same relaxation time, whose size then cancels from the weak-field Hall coefficient. In r²SCAN, PBEsol, LAK, HSE06 and r²SCAN with spin–orbit coupling the sheets are the program's coarser ones, since the run with the usual ones failed. The Hall tensors for assumed scattering in r²SCAN, PBEsol, LAK, HSE06 and r²SCAN with spin–orbit coupling, at 295 K, and any bands' parts of them, come instead from further runs, in which our own code summed the weak-field limit of Chambers's formula over the sheets' triangles, with no orbits. Those sheets were cut at the usual accuracy, though in r²SCAN, PBEsol, LAK, HSE06 and r²SCAN with spin–orbit coupling without the program's optional refinement.", "definitions": "The Hall tensor R is that of E = (R B) × J, and is negative for electrons. Its mean is a third of its trace. The Hall density is 1/|eR|, from that mean, and counts the carriers only for a single round pocket. ρλ is the resistivity times an equal path, and its mean is that of the mean conductivity. The Hall mobility is the size of the mean R over the mean resistivity, so in an anisotropic metal it mixes directions. It's left out where the anisotropy is extreme, or puts it above the mobility for every choice of axes. The ballistic conductance is per area of the named plane. x lies along a, y in the plane of a and b, and z at right angles to both.", "tests": "Our tests, as shares of a Hall tensor's largest component (or of 0.5e-10 m³/C, if that is more), for assumed scattering: in the main method, finer meshes and sheets moved about 4,000 metals' tensors at 0 K by a median 0.3%, about one in 100 by over 10%, and the worst by 56%. Our own sum over the triangles stands in for the orbits where the usual sheets failed, where ρλ differs over tenfold between directions, or where the tensors at 0 and 295 K lie very far apart. In PBEsol, VASP with BoltzTraP2 repeated 131 cells of up to 8 atoms within a median 2.5% for equal paths and 5% for equal times, though a tenth were over about 20% off, and the worst 73%. The finer settings moved the mean transverse magnetoresistance at 100 T nm by a median 0.3% of itself and up to 20%, where it's over 0.001%. HSE06's k-mesh is twice as coarse as the others', and neither it nor the phonons' meshes were tested.", "lab_check": "Our Hall coefficients missed their lab check, which was fixed beforehand for equal paths. In 15 nonmagnetic compounds at room temperature, two of them silicides and none an aluminide, the main method's differed from the measured ones by a median 59%, with one sign wrong, and 5 of 14 elements' signs were wrong too. For equal times the compounds' differed by 57%, with no sign wrong. With the phonons' own scattering they differed by 39%, with no sign wrong, in the 14 that gave a value. Most of the measurements are of films or were read off figures, and three doubtful ones were left out. Other studies of three of our worst misses, which we looked for only afterwards, differ from those used by up to tenfold and lie nearer to ours, so these figures may overstate our errors up to twofold.", "series": ["The La–Tl system: Hall coefficients", "Crystals in Pm-3m with 3 Tl and 1 X in the primitive cell: Hall coefficients", "Crystals in Pm-3m with 1 La and 3 X in the primitive cell: Hall coefficients"], "doubts": ["Some of these results are doubtful; see the notes after them."], "with_the_phonons'_scattering": {"method": "The linearised Boltzmann equation was solved at 295 K, at each functional's own 0 K lattice and without spin–orbit coupling, with harmonic phonons and their couplings from density-functional perturbation theory. It leaves out thermal expansion, anharmonicity, defects and all other scattering. The mean free path is ρλ over the resistivity, averaged over three axes.", "by_method": {"r²SCAN": {"Hall_coefficient_1e-10_m3_C": -3.1, "resistivity_uohm_cm": 22.1, "mean_free_path_nm": 5.97, "Hall_mobility_cm2_V_s": 14.0, "cell_lengths_A": [4.864, 4.864, 4.864]}, "PBEsol": {"Hall_coefficient_1e-10_m3_C": -2.82, "resistivity_uohm_cm": 19.4, "mean_free_path_nm": 6.68, "Hall_mobility_cm2_V_s": 14.0, "cell_lengths_A": [4.795, 4.795, 4.795]}, "RPBE": {"Hall_coefficient_1e-10_m3_C": -3.37, "resistivity_uohm_cm": 25.2, "mean_free_path_nm": 5.41, "Hall_mobility_cm2_V_s": 13.0, "cell_lengths_A": [4.976, 4.976, 4.976]}}, "the_resistivity's_lab_check": "This method missed its lab check. At room temperature the main method differed from the measured phonon-limited resistivities of 10 compounds by a factor of 1.6 on average (7 too low). Studies of one compound can differ by 70%. It differed from 16 less certain values, most of which include defects' resistance, by a factor of 1.9 on average (15 too low)."}, "Hall_coefficient_at_295_K_for_assumed_scattering_1e-10_m3_C": {"r²SCAN": {"equal_mean_free_paths": 1.12, "equal_relaxation_times": -3.22}, "PBEsol": {"equal_mean_free_paths": 1.06, "equal_relaxation_times": -3.26}, "LAK": {"equal_mean_free_paths": 1.3, "equal_relaxation_times": -3.14}, "HSE06": {"equal_mean_free_paths": 1.59, "equal_relaxation_times": -3.04}, "r²SCAN with spin–orbit coupling": {"equal_mean_free_paths": 2.55, "equal_relaxation_times": -4.79}}, "its_mean_for_equal_paths": {"sign": "All 5 methods with a value have it positive, though they share that assumption.", "range_across_methods_1e-10_m3_C": 1.49, "as_percent_of_their_mean_size": 98.0, "equal_times_give_the_opposite_sign_in": ["r²SCAN", "PBEsol", "LAK", "HSE06", "r²SCAN with spin–orbit coupling"]}, "by_band_in_r²SCAN_for_equal_paths": {"about": "The bands near the Fermi level, upwards in energy, but for those with next to no part. Two that a screw axis sticks together on a face of the zone count as one.", "bands": [{"percent_of_the_conductivity": 0.8, "part_of_the_mean_Hall_coefficient_1e-10_m3_C": 0.506}, {"percent_of_the_conductivity": 73.6, "part_of_the_mean_Hall_coefficient_1e-10_m3_C": 3.64}, {"percent_of_the_conductivity": 25.6, "part_of_the_mean_Hall_coefficient_1e-10_m3_C": -3.02}]}, "magnetoresistance": {"about": "The rise of the resistivity in a field, in % and to no finer than 0.001, for equal paths. It depends only on the field times the path. A mean is over fields and currents along x, y and z. These values have no lab check.", "transverse_mean": {"r²SCAN": {"100 T nm": 3.8, "1000 T nm": 60.0}, "PBEsol": {"100 T nm": 3.7, "1000 T nm": 62.0}, "LAK": {"100 T nm": 3.9, "1000 T nm": 62.0}, "HSE06": {"100 T nm": 3.8, "1000 T nm": 60.0}, "r²SCAN with spin–orbit coupling": {"100 T nm": 2.5, "1000 T nm": 51.0}}, "longitudinal_mean": {"r²SCAN": {"100 T nm": 2.1, "1000 T nm": 32.0}, "PBEsol": {"100 T nm": 2.1, "1000 T nm": 32.0}, "LAK": {"100 T nm": 2.2, "1000 T nm": 32.0}, "HSE06": {"100 T nm": 2.2, "1000 T nm": 32.0}, "r²SCAN with spin–orbit coupling": {"100 T nm": 1.4, "1000 T nm": 25.0}}}, "Fermi_surface": {"r²SCAN": {"rho_lambda_1e-16_ohm_m2": 13.2, "mean_speed_1e5_m_s": 8.62, "ballistic_conductance_1e15_S_m2": {"(001)": 0.561, "(110)": 0.568, "(111)": 0.558}}, "PBEsol": {"rho_lambda_1e-16_ohm_m2": 13.2, "mean_speed_1e5_m_s": 7.99, "ballistic_conductance_1e15_S_m2": {"(001)": 0.56, "(110)": 0.567, "(111)": 0.556}}, "LAK": {"rho_lambda_1e-16_ohm_m2": 13.4, "mean_speed_1e5_m_s": 8.72, "ballistic_conductance_1e15_S_m2": {"(001)": 0.553, "(110)": 0.561, "(111)": 0.552}}, "HSE06": {"rho_lambda_1e-16_ohm_m2": 13.4, "mean_speed_1e5_m_s": 9.77, "ballistic_conductance_1e15_S_m2": {"(001)": 0.556, "(110)": 0.561, "(111)": 0.552}}, "r²SCAN with spin–orbit coupling": {"rho_lambda_1e-16_ohm_m2": 15.1, "mean_speed_1e5_m_s": 6.56, "ballistic_conductance_1e15_S_m2": {"(001)": 0.494, "(110)": 0.495, "(111)": 0.485}}}, "at_0_K": {"Hall_coefficient_1e-10_m3_C": {"r²SCAN": {"equal_mean_free_paths": 1.11, "equal_relaxation_times": -3.18}}, "largest_change_of_a_component_with_finer_meshes_and_sheets_in_r²SCAN": {"equal_mean_free_paths": {"1e-10_m3_C": 0.004, "percent_of_the_largest_component": 0.3}, "equal_relaxation_times": {"1e-10_m3_C": 0.004, "percent_of_the_largest_component": 0.1}}}, "copper_calculated_likewise": {"Hall_coefficient_at_295_K_1e-10_m3_C": {"with_the_phonons'_scattering": {"r²SCAN": -0.399, "PBEsol": -0.389, "RPBE": -0.477}, "equal_mean_free_paths": {"r²SCAN": -0.357, "PBEsol": -0.358, "LAK": -0.35, "HSE06": -0.375}, "equal_relaxation_times": {"r²SCAN": -0.452, "PBEsol": -0.453, "LAK": -0.444, "HSE06": -0.472}}, "transverse_magnetoresistance_at_100_T_nm_percent": {"r²SCAN": 0.027, "PBEsol": 0.027, "LAK": 0.027, "HSE06": 0.028}}, "structure_in_r²SCAN": {"conventional_cell": {"lengths_A": [4.8636, 4.8636, 4.8636], "angles_deg": [90.0, 90.0, 90.0]}, "primitive_vectors_A": [[4.8636, 0.0, 0.0], [0.0, 4.8636, 0.0], [0.0, 0.0, 4.8636]], "fractional_sites": [["La", 0.0, 0.0, 0.0], ["Tl", 0.0, 0.5, 0.5], ["Tl", 0.5, 0.0, 0.5], ["Tl", 0.5, 0.5, 0.0]]}, "notes_on_the_results": {"doubts": ["In HSE06 the program warned of a possible lower state, with a gap or unpaired spins, though true metals can get that warning too. None was searched for.", "The mean Hall coefficient's sign depends on the scattering: r²SCAN's for equal paths is the opposite of that for equal times and the phonons' own scattering in r²SCAN, PBEsol and RPBE, and so may be wrong.", "In r²SCAN its bands' parts of the mean Hall coefficient for equal paths nearly cancel, so unequal scattering could change even its sign."]}, "run_times": ["r²SCAN relaxation of the crystal, with a search for lower electronic states, in our DFT code (4 atoms): 38 s on 32 vCPUs (Intel Xeon).", "r²SCAN Fermi sheets at 295 K, with their orbits in a magnetic field, in our DFT code, in which at least one calculation stopped for want of memory: 21 s on 16 vCPUs (Intel Xeon).", "r²SCAN Fermi sheets at 295 K, with their orbits in a magnetic field, in our DFT code (4 atoms): 145 s on 16 vCPUs (Intel Xeon).", "r²SCAN Fermi sheets at 0 K, with their orbits in a magnetic field, in our DFT code, 2 runs (4 atoms): 19 to 102 s each on 16 vCPUs (AMD EPYC, Intel Xeon).", "PBEsol Fermi sheets at 295 K, with their orbits in a magnetic field, in our DFT code, in which at least one calculation stopped for want of memory: 47 s on 16 vCPUs (Intel Xeon).", "PBEsol Fermi sheets at 295 K, with their orbits in a magnetic field, in our DFT code (4 atoms): 81 s on 16 vCPUs (Intel Xeon).", "LAK Fermi sheets at 295 K, with their orbits in a magnetic field, in our DFT code, in which at least one calculation stopped for want of memory: 26 s on 16 vCPUs (Intel Xeon).", "LAK Fermi sheets at 295 K, with their orbits in a magnetic field, in our DFT code (4 atoms): 52 s on 16 vCPUs (Intel Xeon).", "HSE06 Fermi sheets at 295 K, with their orbits in a magnetic field, in our DFT code, in which at least one calculation stopped for want of memory: 24 s on 16 vCPUs (AMD EPYC).", "HSE06 Fermi sheets at 295 K, with their orbits in a magnetic field, in our DFT code (4 atoms): 51 s on 16 vCPUs (Intel Xeon).", "r²SCAN with spin–orbit coupling Fermi sheets at 295 K, with their orbits in a magnetic field, in our DFT code, in which at least one calculation stopped for want of memory: 62 s on 16 vCPUs (Intel Xeon).", "r²SCAN with spin–orbit coupling Fermi sheets at 295 K, with their orbits in a magnetic field, in our DFT code (4 atoms): 37 s on 16 vCPUs (Intel Xeon).", "r²SCAN phonons and their Hall coefficient, in our DFT code (4 atoms): 446 s on 32 vCPUs (Intel Xeon).", "PBEsol relaxation of the crystal, with a search for lower electronic states, in our DFT code (4 atoms): 17 s on 32 vCPUs (Intel Xeon).", "PBEsol phonons and their Hall coefficient, in our DFT code (4 atoms): 399 s on 32 vCPUs (Intel Xeon).", "RPBE relaxation of the crystal, with a search for lower electronic states, in our DFT code (4 atoms): 14 s on 32 vCPUs (AMD EPYC).", "RPBE phonons and their Hall coefficient, in our DFT code (4 atoms): 196 s on 32 vCPUs (AMD EPYC).", "r²SCAN Fermi sheets at 295 K, for the sum over their triangles, in our DFT code (4 atoms): 86 s on 16 vCPUs (Intel Xeon).", "PBEsol Fermi sheets at 295 K, for the sum over their triangles, in our DFT code (4 atoms): 20 s on 16 vCPUs (AMD EPYC).", "LAK Fermi sheets at 295 K, for the sum over their triangles, in our DFT code (4 atoms): 18 s on 16 vCPUs (AMD EPYC).", "HSE06 Fermi sheets at 295 K, for the sum over their triangles, in our DFT code (4 atoms): 51 s on 16 vCPUs (Intel Xeon).", "r²SCAN with spin–orbit coupling Fermi sheets at 295 K, for the sum over their triangles, in our DFT code (4 atoms): 24 s on 16 vCPUs (AMD EPYC)."]}